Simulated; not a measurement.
{"formula": "K2InPuBr6", "space_group": "P2_1/c", "property": "magnetic ground state among collinear orders", "method": {"name": "r²SCAN+U (U = 1 eV on Pu)", "program": "dft", "known_error": "Our tests don't give its error for the magnetic order of a compound of Np or Pu, and it can choose the wrong order, or give one to a crystal that really has none."}, "notes": ["The moments are spins alone, and a site's is that within a sphere whose radius is about 0.4 of its atom's shortest bond.", "The values with spin–orbit coupling rest on a further run, with no atom moved and the spins started along c. All the others leave it out. A small change in an actinide's spin doesn't show that the coupling matters little.", "The moments on plutonium are the spins alone, without the orbital moment, which opposes the spin and is usually as large or larger. The real moments on plutonium, and their order, may be quite different, or they may vanish. With five 5f electrons plutonium's real moment is about 1 μB at most, and with six it is zero, so a larger spin here doesn't mean a larger real moment."], "caution": "Some of these results are doubtful; see the notes after them.", "values": {"magnetic_order": "ferromagnetic", "kind_of_order_is_decided_in_this_method": false, "net_moment_μB_per_formula_unit": 5.0, "magnetisation_T": 0.16, "site_moments_μB": {"Pu": 4.81}, "with_spin_orbit": {"sizes_of_spin_moments_μB": {"Pu": 4.64}, "net_spin_moment_μB_per_formula_unit": 4.85}, "without_it_on_the_same_k_points": {"sizes_of_spin_moments_μB": {"Pu": 4.81}, "net_spin_moment_μB_per_formula_unit": 5.0}, "list_of_orders": [{"order": "spins opposed in all of the Pu–Pu pairs at 7.76 Å and none at 7.88 Å", "energy_meV_per_magnetic_atom": -0.2}, {"order": "spins opposed in all of the Pu–Pu pairs at 7.76 Å and all at 7.88 Å", "energy_meV_per_magnetic_atom": -0.2}, {"order": "spins opposed in none of the Pu–Pu pairs at 7.76 Å and half at 7.88 Å", "energy_meV_per_magnetic_atom": -0.2}, {"order": "spins opposed in all of the Pu–Pu pairs at 7.76 Å and half at 7.88 Å", "energy_meV_per_magnetic_atom": -0.1}, {"order": "parallel spins", "energy_meV_per_magnetic_atom": 0}]}, "structure": {"cell": {"a": 7.76, "b": 8.506, "c": 13.262, "beta": 122.26}, "sites": [["K", "4e", 0.2024, 0.09, 0.7408], ["In", "2a", 0, 0, 0], ["Pu", "2d", 0.5, 0, 0.5], ["Br", "4e", 0.1366, 0.1733, 0.4411], ["Br", "4e", 0.2613, 0.7143, 0.4211], ["Br", "4e", 0.4088, 0.0617, 0.263]], "relaxed_in": "r²SCAN+U (U = 1 eV on Pu)", "starting_structure": "a calculated one from the Alexandria database"}, "ground_state": {"method": "r²SCAN+U", "program": "dft", "energy_above_hull_meV_per_atom": 32}, "notes_on_the_results": {"notes": ["By their coarse meshes of k-points, the list's energies can be several meV off.", "The magnetic order is undecided, since the lowest states are too close to rank with confidence. One of them has opposed spins and no net moment, and the values are for another. The spins lie 7.8 Å or more apart and hardly couple, so they would be paramagnetic at all but the lowest temperatures.", "No state is clearly lower than this one, of those found from six collinear starts. The list's distances and energies, per Pu, are from rougher runs with fewer k-points, on the structure relaxed from parallel spins. With the full k-points, and relaxed only where that promised a gain, the best other state lies 0.1 meV per Pu lower. That is so slight that parallel spins are shown by convention. The gap depends on the order: in r²SCAN+U and on the same k-points, another state, with opposed spins and no net moment, has a gap that is 0.16 eV wider. The list leaves out further states, from +0.1 up.", "The electrons with a U may settle in several states, and this is the lowest that a search found in this cell."]}}